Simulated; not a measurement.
{"formula": "CBrF3", "space_group": "P2_1/c", "property": "refractive index and optical absorption", "method": {"name": "r²SCAN+rVV10 by independent particles, moved to HSE06's gap, without excitons, local fields, phonons or spin–orbit coupling", "program": "dft", "known_error": "In our tests on three crystals of molecules or rare-gas atoms the refractive index was 6 to 9% too high, partly because their relaxed cells are denser than the measured ones."}, "notes": ["Local fields, which are strong in a molecule or a molecular ion, would lower the index most along its bonds, and can halve the birefringence.", "The onsets rest on HSE06's gap, which is too narrow in such crystals, and leave out excitons, which lower a real edge and so take back much of that error, or reverse it. In our two tests, that gap lay 0.3 and 0.4 eV above the measured edge of absorption.", "Coordinates of k are in the reciprocal axes of the conventional cell.", "The remaining notes are on the crystal's structure and ground state.", "In a crystal of molecules, the gap in r²SCAN+rVV10 was typically 35 to 45% narrower than by G₀W₀ in our tests."], "structure": {"cell": {"a": 7.821, "b": 5.776, "c": 8.035, "beta": 112.58}, "sites": [["C", "4e", 0.1943, 0.1165, 0.3107], ["Br", "4e", 0.3482, 0.6121, 0.7579], ["F", "4e", 0.0303, 0.1284, 0.1751], ["F", "4e", 0.1687, 0.0602, 0.4594], ["F", "4e", 0.2743, 0.1769, 0.834]], "relaxed_in": "r²SCAN+rVV10", "starting_structure": "a measured one from the Crystallography Open Database"}, "values": {"refractive_index_at_long_wavelengths": 1.53, "electronic_permittivity": 2.35, "refractive_index_at_589_nm": 1.55, "refractive_index_at_589_nm_by_polarisation": {"at 38° from c": 1.48, "along b": 1.57, "at 15° from a": 1.58}, "birefringence_at_long_wavelengths": 0.094, "birefringence_at_589_nm": 0.101, "abbe_number": 57, "onset_of_direct_absorption_at_1_per_μm_eV": 6.57, "onset_above_band_gap_eV": 0.1, "onset_of_direct_absorption_at_10_per_μm_eV": 6.8, "direct_absorption_at_589_nm_per_μm": 0, "efficiency_of_an_ideal_solar_cell_0.5_μm_thick_by_direct_absorption_percent": 0.0}, "ground_state": {"method": "r²SCAN+rVV10", "program": "dft", "energy_above_hull_meV_per_atom": 86, "magnetic_order": "none"}, "notes_on_the_results": {"notes": ["Every transition is moved up by 1.09 eV, which makes the least direct gap 6.52 eV, as in HSE06. The band gap in HSE06 is 6.47 eV, and without phonons nothing is absorbed between the two.", "The transition across r²SCAN+rVV10's least direct gap, at a point near k = (0.01, 0, 0.14), is weak: its Kane energy 2|p|²/m is 0.03 eV, as a mean over polarisations. The first transition at that point whose mean Kane energy is 1 eV or more lies 0.82 eV higher.", "The polarisations' onsets lie close together: their spread, from where one reaches 1 per μm to where all do, is 0.04 eV.", "Up to 14 eV, the mean ε₂, smoothed by 0.1 eV, has peaks of 1.4 at 7.3 eV, 5.2 at 9.6 eV and 2.6 at 11.2 eV."]}, "run_times": {"this_property": ["HSE06 single point with band energies (20 atoms, 24 k-points, bands at 6 k-points): 26 s on 16 vCPUs (Intel Xeon).", "r²SCAN+rVV10 single point with independent-particle optics (20 atoms, 60 k-points, 30-point k-mesh for the optics, 132 bands, k·p interpolation between the k-points): 21 s on 16 vCPUs (AMD EPYC).", "r²SCAN+rVV10 single point with independent-particle optics (20 atoms, 60 k-points, 1 k-point for the optics, 42 empty bands): 15 s on 16 vCPUs (AMD EPYC).", "Together these used 17 vCPU-minutes."]}}